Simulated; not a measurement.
{"material": "I4/mcm Zr₂Ni(110) on Fd-3m YRh₂(111)", "family": "joints between two conductors", "design": {"substrate": "YRh2", "film": "Zr2Ni", "fit": 1}, "method": "One abrupt interface between two stoichiometric slabs in vacuum, at 0 K, with the film strained to the substrate. Indices are on the axes of each space group's standard setting. Each crystal was relaxed beforehand in r²SCAN+rVV10 in VASP. The learned potential PET-MAD ranked its faces and endings, and with D3 chose the arrangement, and but for magnetic metals and some other magnets set the film's thinning and inner displacements and each slab's far face, which DFT holds as they are. r²SCAN+rVV10 in our DFT code (PAW, 480 eV, dipole correction) relaxed up to 6 Å on each side of the interface, and the same atoms of each slab alone, for up to three pairs of endings. The values are those of the pair with the highest work of separation less the cost of its two cuts, which is the potential's less what the bare slabs gain in DFT.", "check_against_measurements": {"summary": "The works were compared with published values for 30 pairs. The 6 pairs of solid elements, whose values rest on estimated surface energies, were 0.27 J/m² off (root mean square), but the 24 of a metal on a carbide, nitride or boride, mostly measured as liquid drops and then raised by 28% (the median by which the solid metals' calculated surface energies exceed their liquids' measured surface tensions), were 1.3 J/m² too high on average, and their differences hardly beat predicting none (1.15 against 1.26 J/m²). The work functions of 41 faces, nearly all of elements, were 0.31 eV off, and 0.11 eV too low on average. Works between other compounds, and the distance, are unchecked. About a fifth of the library was added after this comparison: most of its magnets, ordered alloys and semimetals, every crystal of over 24 atoms, and those with Pr, Nd or a noble gas.", "properties": {"work of separation": {"bar": "missed, with an error in a change of 1.18 J/m², against a bar of 0.45 and 1.44 for predicting no change", "least_change_taken_as_resolved": "1.45 J/m²"}, "contact potential": {"bar": "missed, with an error in a change of 0.41 eV, against a bar of 0.30 and 0.82 for predicting no change", "least_change_taken_as_resolved": "0.45 eV"}}}, "warnings": ["Nothing tests how far the two crystals would react in time, or whether this interface could be grown. Other faces, endings or oxygen contents can give very different values."], "substrate": {"formula": "YRh2", "space_group": "Fd-3m", "lattice_lengths_A": [7.482, 7.482, 7.482], "face": "(111)", "cells_in_the_ending": 1, "outer_planes_before_relaxing": "Rh, Y at 0.5 Å, Rh₃ at 2.2 Å", "on_the_relaxed_bare_face": "each element's outermost atom lies at a depth of 0.0 Å for Rh and 0.4 Å for Y", "bare_work_function_eV": 3.38}, "film": {"formula": "Zr2Ni", "space_group": "I4/mcm", "lattice_lengths_A": [6.451, 6.451, 5.235], "face": "(110)", "cells_in_the_ending": 1, "outer_planes_before_relaxing": "Zr, Ni₂ at 0.8 Å, Zr at 1.6 Å", "on_the_relaxed_bare_face": "each element's outermost atom lies at a depth of 0.0 Å for Zr and 0.6 Å for Ni", "note": "The lattice lengths are the unstrained crystal's, and the bare levels the strained film's.", "bare_work_function_eV": 3.62}, "fit": "1 cell of Zr₂Ni(110) on 1 of YRh₂(111), with [1-11] along [10-1], in 24.2 Å² and 36 atoms; the film is strained by +1.1% and +0.4% in the plane and −0.7% along its normal", "values": {"work_of_separation_J_per_m2": 4.62, "shortest_distance_across_A": 2.51, "contact_potential_eV": 0.23}, "standard_errors": {}, "definitions": {"work_of_separation_J_per_m2": "The energy to part the interface into two relaxed slabs, with the film still strained.", "shortest_distance_across_A": "The shortest distance between an atom of the substrate and one of the film.", "contact_potential_eV": "The film's work function less the substrate's, on the bare faces that join."}, "search": ["the learned potential PET-MAD, with D3's dispersion, relaxed 48 placings of 6 pairs of endings, and has a work of separation of 4.97 J/m² for this one", "YRh₂ ends, before relaxing and in one cell of its face, in Rh, Y at 0.5 Å, Rh₃ at 2.2 Å", "Zr₂Ni ends, before relaxing and in one cell of its face, in Zr, Ni₂ at 0.8 Å, Zr at 1.6 Å"], "other_endings": ["in the same DFT with YRh₂ ending in Y, Rh₃ at 1.6 Å and Zr₂Ni ending in Zr₂, Zr at 1.5 Å, Ni₂ at 2.3 Å, which ranks 0.81 J/m² behind: contact potential +1.07 eV and work of separation 3.82 J/m², with a bare work function of 2.44 eV for YRh₂, a bare work function of 3.51 eV for Zr₂Ni and Zr–Rh nearest across (its joined cell's furthest atom, of Y, moved 0.40 Å)", "in the same DFT with Zr₂Ni ending in Zr₂, Zr at 1.5 Å, Ni₂ at 2.3 Å, which ranks 0.97 J/m² behind: contact potential +0.13 eV and work of separation 3.66 J/m², with a bare work function of 3.51 eV for Zr₂Ni and Zr–Rh nearest across (its joined cell's furthest atom, of Y, moved 0.38 Å)"], "bonding": "shortest distance across 2.51 Å (Ni–Rh, the film's atom first); contacts within 1.17 times their covalent radii and 0.7 Å of both atoms' shortest: Ni–Rh 8.3 per nm² at 2.51 Å, Zr–Rh 24.8 per nm² at 2.62–3.13 Å, Ni–Y 8.3 per nm² at 2.81–2.82 Å, Zr–Y 12.4 per nm² at 3.20–3.30 Å", "structure": {"cell_A": [[5.29, 0.0, 0.0], [-2.645, 4.582, 0.0], [0.0, 0.0, 38.4]], "symbols": "Y Rh Rh Rh Y Rh Y Rh Rh Rh Y Rh Y Rh Rh Rh Y Rh Zr Zr Zr Ni Ni Zr Zr Zr Zr Ni Ni Zr Zr Zr Zr Ni Ni Zr", "substrate_atoms": 18, "positions_from_the_learned_potential_A": [[0.02, 3.05, 6.69], [4.0, 0.75, 8.08], [1.31, 0.74, 8.08], [2.65, 3.08, 8.08], [0.0, 3.06, 9.82], [2.65, 1.53, 10.16], [5.29, 0.0, 10.77], [1.32, 2.29, 12.39], [-1.32, 2.29, 12.39], [2.65, 0.0, 12.39], [2.64, 4.58, 14.0], [0.01, 3.06, 14.56], [2.63, 1.52, 15.01], [-1.37, 3.78, 16.72], [1.27, 3.79, 16.77], [-0.06, 1.5, 16.72], [2.56, 1.48, 18.14], [0.05, 0.03, 18.9], [0.78, 3.52, 31.7], [3.6, 2.09, 31.71], [0.87, 0.51, 30.55], [2.19, 2.8, 29.62], [3.52, 0.51, 29.62], [-0.45, 2.8, 28.85], [2.17, 1.25, 27.36], [2.21, 4.33, 27.36], [-0.45, 2.79, 25.85], [3.52, 0.5, 25.08], [2.2, 2.79, 25.08], [0.87, 0.5, 24.31], [0.87, 3.56, 22.78], [3.55, 2.05, 22.83], [0.98, 0.57, 21.28], [2.31, 2.84, 20.63], [3.61, 0.58, 20.63], [-0.14, 2.98, 19.28]], "relaxed_positions_A": [[0.02, 3.05, 6.69], [4.0, 0.75, 8.08], [1.31, 0.74, 8.08], [2.65, 3.08, 8.08], [0.0, 3.06, 9.82], [2.65, 1.53, 10.16], [5.29, 0.0, 10.77], [1.32, 2.29, 12.39], [-1.32, 2.29, 12.39], [2.65, 0.0, 12.39], [2.64, 4.59, 14.0], [-0.0, 3.05, 14.55], [2.65, 1.53, 15.04], [-1.33, 3.81, 16.73], [1.31, 3.82, 16.7], [-0.03, 1.55, 16.75], [2.57, 1.49, 18.19], [0.04, 0.02, 18.88], [0.75, 3.5, 31.7], [3.57, 2.07, 31.71], [0.84, 0.49, 30.55], [2.16, 2.78, 29.63], [3.48, 0.49, 29.63], [-0.49, 2.78, 28.85], [2.14, 1.24, 27.36], [2.18, 4.32, 27.36], [-0.48, 2.78, 25.85], [3.48, 0.48, 25.08], [2.16, 2.78, 25.08], [0.85, 0.49, 24.3], [0.85, 3.55, 22.82], [3.52, 2.02, 22.84], [0.96, 0.57, 21.27], [2.29, 2.86, 20.64], [3.62, 0.56, 20.63], [-0.13, 2.99, 19.35]], "largest_force_eV_per_A": 0.026}, "run_times": ["structure search with the learned potential PET-MAD and D3 (36 atoms): 108 s on 16 vCPUs (AMD EPYC).", "r²SCAN+rVV10 relaxation of a slab in our DFT code, 3 runs (18 to 36 atoms): 116 to 261 s each on 16 vCPUs (AMD EPYC, Intel Xeon).", "r²SCAN+rVV10 single point of a slab in our DFT code, 3 runs (18 to 36 atoms): 47 to 339 s each on 16 vCPUs (AMD EPYC, Intel Xeon).", "r²SCAN+rVV10 relaxation of a slab in our DFT code, 4 runs (18 to 36 atoms): 53 to 152 s each on 16 vCPUs (Intel Xeon).", "r²SCAN+rVV10 single point of a slab in our DFT code, 4 runs (18 to 36 atoms): 36 to 117 s each on 16 vCPUs (Intel Xeon)."]}